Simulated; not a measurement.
{"formula": "CdMnAl4Se8", "space_group": "P-4", "property": "effective masses", "method": {"name": "r²SCAN+rVV10 without spin–orbit coupling or phonons, as the bare bands' conductivity masses, averaged over each edge's carriers at 300 K", "program": "The DFT code and BoltzTraP2 26.3.1", "known_error": "We have no test on magnets, whose masses depend strongly on the functional."}, "notes": ["A carrier's mass is the harmonic mean over directions.", "The distance to the next band is the least at one k-point, among the states within 0.1 eV of the edge.", "The masses are averaged over magnetic domains.", "The moments are held in their order, which a real crystal may have lost at 300 K. Another order, even of nearly the same energy, can halve or double a heavy mass.", "The remaining notes are on the crystal's structure and ground state.", "Without a U, the gap in r²SCAN+rVV10 of a compound with moments on an open d shell can be several times too narrow.", "r²SCAN+rVV10 can choose the wrong magnetic order, or give one to a crystal that really has none."], "structure": {"cell": {"a": 5.725, "c": 10.726}, "sites": [["Cd", "1a", 0, 0, 0], ["Mn", "1d", 0.5, 0.5, 0.5], ["Al", "1b", 0, 0, 0.5], ["Al", "1c", 0.5, 0.5, 0], ["Al", "2g", 0, 0.5, 0.2517], ["Se", "4h", 0.2357, 0.2411, 0.6323], ["Se", "4h", 0.2632, 0.7269, 0.861]], "relaxed_in": "r²SCAN+rVV10", "starting_structure": "a calculated one, made by putting other elements into a structure from the Materials Project or the Crystallography Open Database and relaxing it with the learned potential PET-OMat"}, "values": {"electron_mass_mₑ": 0.42, "electron_masses_by_direction_mₑ": {"in the ab plane": 0.4, "along c": 0.48}, "electron_density_of_states_mass_mₑ": 0.37, "effective_density_of_conduction_states_at_300_K_per_cm3": 5.5e+18, "distance_to_the_next_conduction_band_of_its_spin_eV": 0.18, "hole_mass_mₑ": 2.8, "hole_masses_by_direction_mₑ": {"in the ab plane": 3.3, "along c": 2.1}, "hole_density_of_states_mass_mₑ": 3.4, "effective_density_of_valence_states_at_300_K_per_cm3": 1.5e+20, "distance_to_the_next_valence_band_of_its_spin_eV": 0.04}, "ground_state": {"method": "r²SCAN+rVV10", "program": "dft", "energy_above_hull_meV_per_atom": 0, "magnetic_order": "antiferromagnetic"}, "notes_on_the_results": {"notes": ["The magnetic cell is twice as large as the crystal's primitive cell. That folds the bands, so the next band can be the same one, brought from another wavevector."]}, "run_times": {"this_property": ["r²SCAN+rVV10 single point with band energies, 6 runs (28 atoms, 64 k-points, spin-polarised): from 45 s (bands at 29 k-points) to 12 min (bands at 320 k-points) on 16 vCPUs, summing to 44 min.", "BoltzTraP2, band interpolation and Boltzmann transport (28 atoms, 22 bands, 511 irreducible k-points): 13 s on 4 vCPUs (AMD EPYC).", "Together these used 12 vCPU-hours."]}}